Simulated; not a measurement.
{"formula": "La2Rh3IrSb4", "space_group": "P-4m2", "property": "a calculation that gave no result", "of": {"calculation": "magnetocrystalline anisotropy", "settings": {"functional": "r2SCAN", "self-consistent": false}}, "method": {"name": "magnetocrystalline anisotropy, for the crystal as relaxed in r²SCAN", "program": "dft"}, "notes": ["The remaining notes are on the crystal's structure and ground state.", "The magnetic orders were compared without spin–orbit coupling, which is strong on Rh, and can change which is lowest."], "caution": "The crystal's structure or ground state is in some doubt; see the notes after the results.", "structure": {"cell": {"a": 4.558, "c": 10.483}, "sites": [["La", "2g", 0, 0.5, 0.2461], ["Rh", "1a", 0, 0, 0], ["Rh", "2g", 0, 0.5, 0.6212], ["Ir", "1b", 0.5, 0.5, 0], ["Sb", "1c", 0.5, 0.5, 0.5], ["Sb", "1d", 0, 0, 0.5], ["Sb", "2g", 0, 0.5, 0.8679]], "relaxed_in": "r²SCAN", "starting_structure": "a calculated one from the Alexandria database"}, "ground_state": {"method": "r²SCAN", "program": "dft", "energy_above_hull_meV_per_atom": 16, "magnetic_order": "ferromagnetic", "kind_of_order_is_decided_in_this_method": false}, "notes_on_the_results": {"notes": ["The anisotropy is not settled, since the spins' response to spin–orbit coupling could not be solved.", "The remaining notes are on the crystal's structure and ground state.", "The magnetic order is undecided, since the lowest states are too close to rank with confidence. DFT often gives a metal weak moments that the real one lacks, so this one's may not be real."]}, "run_times": {"this_calculation": ["r²SCAN single point with force-theorem magnetic anisotropy, stopped by an error (10 atoms, 216 k-points, spin-polarised): 67 s on 16 vCPUs (AMD EPYC)."]}}